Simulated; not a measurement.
{"layers_of": "N(CH3)2", "formula": "C2H6N", "series": "Only the coverage changes.", "face": "TiN(100)", "about": "Part of a network of reactions for the thermal atomic layer deposition of TiN on itself. The slab was cut from the crystal at rev-vdW-DF2's lattice (a = 4.230 Å), and is 6.4 Å thick, with its lowest 50% of atoms held and N and Ti outermost. In rev-vdW-DF2 it had the lowest surface energy of 6 endings with the film's own formula, of 6 low-index faces that aren't polar, each in its smallest cell. In rev-vdW-DF2's tests of this slab with Cl, CO and an adatom, a finer k-mesh than the energies' moved an energy of adsorption by up to 0.03 eV (1.4%), a wider cell (where the site was the same) by 0.010 eV (0.5%), and more held layers by 0.12 eV (6.2%), where the percentages are of those energies' mean size. Its low work function can bring the program's warning of density in the vacuum, but 7.5 Å more vacuum moved the energies of NH₃, NH₂ and Br by under 0.001 eV (0.1% of their binding). Vibrations are taken on a rigid slab, so by the reduced mass the stretch of a bond to one of its N, other than H's, can be a quarter or more too low.", "method": "Plane-wave PAW DFT in our DFT code. rev-vdW-DF2 made the structures and vibrations, from starts that learned potentials proposed, and r²SCAN+rVV10, optB88-vdW and RPBE are single points on those structures. optB88-vdW is close kin to rev-vdW-DF2, so their agreement shows little. RPBE has no dispersion, so it binds large fragments too weakly, to the slab and to each other. A star marks what is adsorbed. Energies are electronic, with no zero-point energy unless they say so. PET-MAD ran with D3 dispersion. The slab is Ti48N48, with its lowest 48 atoms held, in a cell of 1.07 nm² by 25 Å, with a dipole correction. Its k-mesh is 2×2 shifted for structures and 3×3 for energies, which are extrapolated from a Gaussian smearing of 0.2 eV. Each energy had a search for lower electronic states. rev-vdW-DF2's also tested for a magnet, and the other methods have spin only where it found one. Each layer is the lowest that was found with every copy whole and touching the slab, and with no atom of the slab over about 1.8 Å from its site. It has to repeat with the cell, so an order that doesn't fit is missed. Copies may not come within bonding distance, of about 1.25 single bonds, except by metal, Si or B atoms, or as bare P. Nothing here tests a layer against breaking up, or against a compound of the film.", "known_errors": ["Against 9 binding energies of H, O and small molecules on Ru, Rh and Ir, derived from measurements, the mean absolute error was 0.33 eV (29% of the mean size) in rev-vdW-DF2, 0.49 (43%) in r²SCAN+rVV10, 0.33 (29%) in optB88-vdW and 0.29 (25%) in RPBE. In rev-vdW-DF2, all of them were too strong. RPBE's error is mostly that of NH₃ and two alkanes, which it binds too weakly or not at all. In rev-vdW-DF2, 7 differences between them of over 0.2 eV (0.61 on average) were 25% off, and 100% had the right sign. So rev-vdW-DF2 missed our pass mark (0.2 eV and 25%, with differences under 50% off and 85% right in sign). Trends between faces are barely tested. No measured case had a halogen, a precursor or a large ligand, or was on Mo or a compound.", "Against the 7 densest layers seen in vacuum on Ru and Rh, the mean absolute error was 0.10 of a layer (17% of the mean size) in rev-vdW-DF2, 0.14 (23%) in r²SCAN+rVV10, 0.10 (17%) in optB88-vdW and 0.08 (14%) in RPBE. Ours end where one more molecule binds by under 30 kT, partly at assumed temperatures, and Cl's and Br's were 56% and 31% too dense in rev-vdW-DF2, though slow sticking may limit the measured ones. Against 2 measured falls of binding with coverage on Ru, the mean absolute error was 0.18 eV (41% of the mean size) in rev-vdW-DF2, 0.15 (34%) in r²SCAN+rVV10, 0.18 (40%) in optB88-vdW and 0.07 (16%) in RPBE. So rev-vdW-DF2 met our pass mark (20% in the layers, and 0.2 eV and 50% in the falls). No measured case was of a large ligand, or on Mo or a compound.", "For 42 random fragments and faces, a search twice as long from another seed differed by 0.010 eV a copy on average over 216 counts (4% of their mean change with coverage), and 0.24 at worst, where no atom of the slab had moved by over 0.8 Å. Where one had, it was 0.037 eV a copy on average over 69 counts (11% of their mean change with coverage), and 0.23 at worst.", "In 54 random cases with no spin in the narrower cells, VASP's r²SCAN+rVV10 gave the changes in a copy's mean energy with coverage within 0.011 eV of this program's on average (2.4% of their mean size), and 0.05 eV at worst."], "search": "At each count the learned potential PET-MAD began 48 to 96 relaxations, of ordered and random arrangements and of changes to the lowest. Another learned potential also ranked the lowest, with short anneals. DFT relaxed up to 4 of each count, and a lower one may exist.", "reaction": "2 CH4(g) + NH3(g) → N(CH3)2* + 2.5 H2(g)", "how_to_read": "A further copy's energy is the mean for those added since the row before. Structures have z from the clean slab's highest atom, and leave out H. Distances between copies leave out H.", "clean_face_in_rev-vdW-DF2": {"sides_Å": [[10.78, 0.0], [-4.15, 9.96]], "repeats_of_its_smallest_cell": 12, "work_function_eV": 3.17, "highest_atoms_Å": "Ti 2.91 7.05 -2.17; Ti 5.40 5.39 -2.17; Ti 7.89 3.73 -2.17; Ti -1.24 6.22 -2.17; Ti 1.25 4.56 -2.17; Ti 3.74 2.90 -2.17; Ti 6.23 1.24 -2.17; Ti 4.57 9.54 -2.17; Ti -0.40 2.08 -2.17; Ti 2.08 0.42 -2.17; Ti 0.42 8.71 -2.17; Ti 7.06 7.88 -2.17; N 2.50 9.13 -2.15; N 4.99 7.47 -2.14; N 7.48 5.81 -2.15; N -1.65 8.30 -2.14; N 0.84 6.64 -2.14; N 3.33 4.98 -2.15; N 5.82 3.32 -2.14; N 8.31 1.66 -2.14; N -0.82 4.15 -2.15; N 1.67 2.49 -2.15; N 4.16 0.83 -2.15; N 0.01 0.00 -2.14; Ti 2.50 9.13 -0.15; Ti 4.99 7.47 -0.15; Ti 7.48 5.81 -0.15; Ti -1.65 8.30 -0.15; Ti 0.84 6.64 -0.15; Ti 3.33 4.98 -0.15; Ti 5.82 3.32 -0.15; Ti 8.31 1.66 -0.15; Ti -0.82 4.15 -0.15; Ti 1.67 2.49 -0.15; Ti 4.16 0.83 -0.15; Ti 0.01 0.00 -0.15; N 2.91 7.05 0.00; N 5.40 5.39 0.00; N 7.89 3.73 0.00; N -1.23 6.22 0.00; N 1.25 4.56 0.00; N 3.74 2.90 0.00; N 6.23 1.24 0.00; N 4.57 9.54 0.00; N -0.41 2.07 0.00; N 2.08 0.41 0.00; N 0.42 8.71 0.00; N 7.06 7.88 0.00"}, "layers": [{"copies": 1, "per_nm²": 0.9, "each_further_copy_eV": {"rev-vdW-DF2": 1.26, "r²SCAN+rVV10": 1.32, "optB88-vdW": 1.1, "RPBE": 2.24, "range": "1.14 eV, 77% of their mean size (0.22 eV without RPBE)", "signs": "agree"}, "in_rev-vdW-DF2": {"copies_by_their_bonds": {"N to 1 Ti": 1}, "bonds_to_the_slab_Å": {"N–Ti": "1.97"}, "mean_bader_charge_e": -0.51, "work_function_eV": 3.22, "largest_move_of_a_slab_atom_Å": 0.31, "structure_Å": "C 0.81 11.69 2.92; N 0.01 10.79 2.13; C -0.52 9.69 2.92"}}, {"copies": 2, "per_nm²": 1.9, "each_further_copy_eV": {"rev-vdW-DF2": 1.15, "r²SCAN+rVV10": 1.21, "optB88-vdW": 0.96, "RPBE": 2.28, "range": "1.32 eV, 94% of their mean size (0.25 eV without RPBE)", "signs": "agree"}, "mean_of_all_copies_eV": {"rev-vdW-DF2": 1.21, "r²SCAN+rVV10": 1.26, "optB88-vdW": 1.03, "RPBE": 2.26}, "in_rev-vdW-DF2": {"copies_by_their_bonds": {"N to 1 Ti": 2}, "bonds_to_the_slab_Å": {"N–Ti": "1.97"}, "to_the_nearest_other_copy_Å": "3.50", "mean_bader_charge_e": -0.5, "work_function_eV": 3.26, "largest_move_of_a_slab_atom_Å": 0.31, "structure_Å": "C 0.33 3.67 2.89; N -0.80 4.16 2.13; C -1.68 4.98 2.92; C 7.50 9.12 2.92; N 6.62 9.94 2.13; C 5.50 10.44 2.89"}}, {"copies": 3, "per_nm²": 2.8, "each_further_copy_eV": {"rev-vdW-DF2": 1.17, "r²SCAN+rVV10": 1.23, "optB88-vdW": 0.97, "RPBE": 2.35, "range": "1.38 eV, 97% of their mean size (0.26 eV without RPBE)", "signs": "agree"}, "mean_of_all_copies_eV": {"rev-vdW-DF2": 1.19, "r²SCAN+rVV10": 1.25, "optB88-vdW": 1.01, "RPBE": 2.29}, "in_rev-vdW-DF2": {"copies_by_their_bonds": {"N to 1 Ti": 3}, "bonds_to_the_slab_Å": {"N–Ti": "1.97"}, "to_the_nearest_other_copy_Å": "3.54 to 3.56", "mean_bader_charge_e": -0.49, "work_function_eV": 3.29, "largest_move_of_a_slab_atom_Å": 0.32, "structure_Å": "C 0.32 3.66 2.90; N -0.79 4.17 2.13; C -1.65 5.03 2.91; C -3.12 9.06 2.85; N -4.06 9.88 2.13; C -5.16 10.31 2.96; C 6.62 2.54 2.94; N 5.74 3.35 2.12; C 4.61 3.86 2.87"}}, {"copies": 4, "per_nm²": 3.7, "each_further_copy_eV": {"rev-vdW-DF2": 1.12, "r²SCAN+rVV10": 1.19, "optB88-vdW": 0.9, "RPBE": 2.39, "range": "1.49 eV, 106% of their mean size (0.29 eV without RPBE)", "signs": "agree"}, "mean_of_all_copies_eV": {"rev-vdW-DF2": 1.18, "r²SCAN+rVV10": 1.24, "optB88-vdW": 0.98, "RPBE": 2.31}, "in_rev-vdW-DF2": {"copies_by_their_bonds": {"N to 1 Ti": 4}, "bonds_to_the_slab_Å": {"N–Ti": "1.96"}, "to_the_nearest_other_copy_Å": "3.61", "mean_bader_charge_e": -0.48, "work_function_eV": 3.37, "largest_move_of_a_slab_atom_Å": 0.33, "structure_Å": "C 1.56 7.73 2.87; N 0.95 6.64 2.14; C 0.81 5.47 2.99; C 8.21 6.89 2.87; N 7.43 5.91 2.14; C 6.41 5.33 2.98; C 9.03 2.75 2.87; N 8.42 1.66 2.14; C 8.28 0.49 2.99; C 4.89 1.90 2.88; N 4.11 0.93 2.14; C 3.09 0.35 2.99"}}, {"copies": 5, "per_nm²": 4.7, "each_further_copy_eV": {"rev-vdW-DF2": 1.63, "r²SCAN+rVV10": 1.61, "optB88-vdW": 1.41, "RPBE": 3.42, "range": "2.01 eV, 100% of their mean size (0.22 eV without RPBE)", "signs": "agree"}, "mean_of_all_copies_eV": {"rev-vdW-DF2": 1.27, "r²SCAN+rVV10": 1.31, "optB88-vdW": 1.07, "RPBE": 2.54}, "in_rev-vdW-DF2": {"copies_by_their_bonds": {"N to 1 Ti": 5}, "bonds_to_the_slab_Å": {"N–Ti": "1.95 to 1.98"}, "to_the_nearest_other_copy_Å": "3.22 to 3.41", "mean_bader_charge_e": -0.47, "work_function_eV": 3.34, "largest_move_of_a_slab_atom_Å": 0.39, "structure_Å": "C -0.91 2.66 2.82; N -0.66 3.91 2.13; C 0.23 4.74 2.90; C -1.45 9.51 2.99; N -1.71 8.35 2.16; C -2.12 7.23 2.99; C 5.71 8.91 2.64; N 5.20 7.67 2.09; C 4.75 6.75 3.11; C 6.74 3.79 3.05; N 5.65 3.36 2.19; C 4.49 3.05 3.01; C 1.66 7.90 2.70; N 2.29 9.06 2.11; C 2.44 10.14 3.06"}}, {"copies": 6, "per_nm²": 5.6, "each_further_copy_eV": {"rev-vdW-DF2": 2.31, "r²SCAN+rVV10": 2.27, "optB88-vdW": 2.18, "RPBE": 4.67, "range": "2.49 eV, 87% of their mean size (0.13 eV without RPBE)", "signs": "agree"}, "mean_of_all_copies_eV": {"rev-vdW-DF2": 1.44, "r²SCAN+rVV10": 1.47, "optB88-vdW": 1.25, "RPBE": 2.89}, "in_rev-vdW-DF2": {"copies_by_their_bonds": {"N to 1 Ti": 6}, "bonds_to_the_slab_Å": {"N–Ti": "1.97"}, "to_the_nearest_other_copy_Å": "3.14", "mean_bader_charge_e": -0.47, "work_function_eV": 3.21, "largest_move_of_a_slab_atom_Å": 0.3, "structure_Å": "C 3.11 8.86 3.17; N 2.27 9.33 2.10; C 1.08 9.99 2.59; C 8.08 9.08 2.58; N 6.88 9.75 2.10; C 6.04 10.21 3.17; C 8.09 5.54 3.17; N 7.25 6.01 2.10; C 6.06 6.67 2.59; C 0.25 3.35 2.59; N 1.44 2.69 2.10; C 2.28 2.22 3.17; C 0.23 6.89 3.17; N 1.08 6.43 2.10; C 2.27 5.77 2.58; C 5.21 3.57 3.17; N 6.05 3.11 2.10; C 7.25 2.45 2.58"}}, {"copies": 7, "per_nm²": 6.5, "each_further_copy_eV": {"rev-vdW-DF2": 5.12, "r²SCAN+rVV10": 5.11, "optB88-vdW": 5.03, "RPBE": 7.37, "range": "2.34 eV, 41% of their mean size (0.09 eV without RPBE)", "signs": "agree"}, "mean_of_all_copies_eV": {"rev-vdW-DF2": 1.97, "r²SCAN+rVV10": 1.99, "optB88-vdW": 1.79, "RPBE": 3.53}, "in_rev-vdW-DF2": {"copies_by_their_bonds": {"N to 1 Ti": 5, "C to 1 Ti; N to 1 Ti": 2}, "bonds_to_the_slab_Å": {"C–Ti": "2.54 to 2.61", "N–Ti": "1.95 to 2.07"}, "to_the_nearest_other_copy_Å": "2.83 to 2.99", "mean_bader_charge_e": -0.48, "work_function_eV": 3.31, "largest_move_of_a_slab_atom_Å": 0.39, "structure_Å": "C 7.08 4.31 2.51; N 5.96 3.47 2.13; C 5.24 3.05 3.32; C -0.88 4.46 3.54; N -0.51 4.83 2.18; C 0.29 6.04 2.26; C 5.64 8.72 2.58; N 5.25 7.41 2.11; C 5.24 6.47 3.20; C 10.23 1.55 2.70; N 8.90 1.65 2.14; C 7.94 1.49 3.20; C -1.94 9.71 3.07; N -1.91 8.55 2.20; C -2.18 7.42 3.06; C 0.99 9.94 2.47; N 2.16 9.23 2.04; C 2.55 8.35 3.10; C 2.70 5.01 3.52; N 2.86 4.42 2.19; C 2.24 3.12 2.27"}}, {"copies": 8, "per_nm²": 7.5, "mean_of_all_copies_eV": {"rev-vdW-DF2": 2.73, "r²SCAN+rVV10": 2.78, "optB88-vdW": 2.57, "RPBE": 4.36}, "in_rev-vdW-DF2": {"copies_by_their_bonds": {"N to 1 Ti": 4, "C to 1 Ti; N to 1 Ti": 2, "H to 1 Ti; N to 1 Ti": 1, "C to 1 Ti; H to 1 Ti (×2); N to 1 Ti": 1}, "bonds_to_the_slab_Å": {"C–Ti": "2.38 to 2.58", "H–Ti": "2.05 to 2.12", "N–Ti": "1.99 to 2.08"}, "to_the_nearest_other_copy_Å": "2.50 to 3.00", "mean_bader_charge_e": -0.47, "work_function_eV": 3.2, "largest_move_of_a_slab_atom_Å": 1.22, "structure_Å": "C -2.62 9.97 3.83; N -2.26 10.13 2.42; C -1.89 11.49 2.26; C 6.84 4.38 2.52; N 5.81 3.44 2.13; C 5.09 3.03 3.31; C -0.91 4.56 3.52; N -0.45 4.82 2.14; C 0.43 5.95 2.12; C 5.55 9.13 2.51; N 5.34 7.72 2.38; C 5.52 7.19 3.74; C 10.04 1.92 2.65; N 8.70 1.84 2.11; C 7.80 1.61 3.21; C -0.82 7.93 4.06; N -1.41 7.80 2.74; C -2.51 6.87 2.69; C 0.92 10.08 2.40; N 2.07 9.27 2.11; C 2.50 8.61 3.32; C 3.74 5.58 2.66; N 2.89 4.54 2.17; C 2.12 4.16 3.33"}}], "denser_layers": "The search stopped once further copies bound over 3.5 eV more weakly than a lone one on PET-MAD. Beyond 6 in the cell further copies bind over 3.5 eV more weakly than a lone one in rev-vdW-DF2, so those rows are forced packings. A real layer may saturate well before that, or take up more by rebuilding the face further.", "whether_the_methods_agree_on_further_copies": {"margin_eV": 0.05, "on_each_member's_sign": {"agree": 7, "disagree": 0}, "on_each_pair's_order": {"agree": 15, "disagree": 3, "too_close_to_tell": 3}}, "doubts": ["Some of these results are doubtful; see the notes after them."], "notes_on_the_results": {"doubts": ["With 8 in the cell, atoms of the slab move by up to 1.2 Å, which the listed structures don't show. So those energies include a lifting of atoms or a rebuilding of the face, which wasn't searched for itself. They can lie several eV a cell above the lowest, so no further copy's energy is listed between such a row and the next."]}, "run_times": ["a search for a fragment's layers with the learned potential PET-MAD (168 atoms): 5,275 s on 16 vCPUs (Intel Xeon).", "anneals by molecular dynamics, and relaxations with a learned potential, and not DFT, 8 runs (105 to 168 atoms): 106 to 160 s each on one shared H100.", "relaxations with a learned potential, and not DFT, 8 runs (105 to 168 atoms): 2 s each on one shared H100.", "rev-vdW-DF2 relaxation of a slab in our DFT code, 32 runs (96 to 168 atoms): 63 to 1,091 s each on 16 vCPUs (AMD EPYC, Intel Xeon).", "rev-vdW-DF2 single point on a slab in our DFT code, with a search for lower electronic states, 10 runs (96 to 168 atoms): 53 to 1,270 s each on 16 vCPUs (AMD EPYC, Intel Xeon).", "r²SCAN+rVV10 single point on a slab in our DFT code, with a search for lower electronic states, 9 runs (96 to 168 atoms): 141 to 538 s each on 16 vCPUs (AMD EPYC, Intel Xeon).", "optB88-vdW single point on a slab in our DFT code, with a search for lower electronic states, 9 runs (96 to 168 atoms): 53 to 255 s each on 16 vCPUs (AMD EPYC, Intel Xeon).", "RPBE single point on a slab in our DFT code, with a search for lower electronic states, 9 runs (96 to 168 atoms): 42 to 194 s each on 16 vCPUs (AMD EPYC, Intel Xeon)."]}